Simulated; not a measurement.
{"formula": "LiTiBr4", "space_group": "P2/m", "property": "magnetic ground state among collinear orders", "method": {"name": "r²SCAN+U+rVV10 (U = 1.4 eV on Ti)", "program": "dft", "known_error": "On oxides and halides with a U in our tests, it told rightly whether a magnet has a net moment or is an antiferromagnet in 158 of 184, missed measured ordered moments by 0.3 μB on average, and gave an order to 10 of 11 that really have none. Its competing phases and elements may have used any of our builds. Put on one zero, their energies agreed within 0.13 meV per atom in nine of ten, but about one magnetic run in fifty ended in another state."}, "notes": ["The moments are spins alone, and a site's is that within a sphere whose radius is about 0.4 of its atom's shortest bond.", "In our tests on five chlorides and bromides, the gap in r²SCAN with a U was up to 1.5 eV too narrow.", "A U can give moments to a compound with one d electron that really has none, as it does the metal SrVO₃, and VO₂, whose ions really pair."], "caution": "Some of these results are doubtful; see the notes after them.", "values": {"magnetic_order": "antiferromagnetic", "kind_of_order_is_decided_in_this_method": false, "net_moment_μB_per_formula_unit": 0.0, "site_moments_μB": {"Ti": [0.86, -0.86]}, "list_of_orders": [{"order": "spins opposed in none of the Ti–Ti pairs at 3.84 Å, none at 6.17 Å and all at 6.53 Å", "energy_meV_per_magnetic_atom": 0.0}, {"order": "parallel spins", "energy_meV_per_magnetic_atom": 0}, {"order": "spins opposed in none of the Ti–Ti pairs at 3.84 Å, all at 6.17 Å and none at 6.53 Å", "energy_meV_per_magnetic_atom": 0.1}, {"order": "spins opposed in none of the Ti–Ti pairs at 3.84 Å, all at 6.17 Å and all at 6.53 Å", "energy_meV_per_magnetic_atom": 0.1}, {"order": "spins opposed in all of the Ti–Ti pairs at 3.84 Å, none at 6.17 Å and all at 6.53 Å", "energy_meV_per_magnetic_atom": 0.5}, {"order": "the ground state's order (spins opposed in all of the Ti–Ti pairs at 3.84 Å, none at 6.17 Å and none at 6.53 Å)", "energy_meV_per_magnetic_atom": 0.5}]}, "structure": {"cell": {"a": 6.539, "b": 3.807, "c": 6.187, "beta": 90.44}, "sites": [["Li", "1a", 0, 0, 0], ["Ti", "1e", 0.5, 0.5, 0], ["Br", "2m", 0.3403, 0, 0.2425], ["Br", "2n", 0.1829, 0.5, 0.7629]], "relaxed_in": "r²SCAN+U+rVV10 (U = 1.4 eV on Ti)", "starting_structure": "a calculated one from the Alexandria database"}, "ground_state": {"method": "r²SCAN+U+rVV10", "program": "dft", "energy_above_hull_meV_per_atom": 0}, "notes_on_the_results": {"notes": ["The lowest orders lie so close that the rougher and the final runs rank them differently, so the kind of order isn't decided.", "By their coarse meshes of k-points, the list's energies can be several meV off.", "Spins are opposed in all of the Ti–Ti pairs at 3.81 Å. The spins form alternating (010) layers, 3.8 Å apart.", "This is the lowest state found from 13 collinear starts. The list's distances and energies, per Ti, are from rougher runs with fewer k-points, on the structure relaxed from parallel spins. With the two compared states relaxed and with the full k-points, this state lies 1.3 meV per Ti below parallel spins. The order that is lowest in the list has no final run to set against this one, so the pattern of the opposed spins is in doubt. The list leaves out further states, from +0.6 up.", "The electrons with a U may settle in several states, and this is the lowest that a search found in this cell."]}}